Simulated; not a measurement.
{"material": "perovskite SrTiO₃, as a (111) film at +3% biaxial strain", "wanted": "its permittivity, soft modes and gap, as a capacitor's dielectric", "series": ["perovskite SrTiO₃, as a (hkl) film at +3% biaxial strain: the film's plane changes", "perovskite SrTiO₃, as a (111) film under biaxial strain: the strain changes"], "method": "Plane-wave PAW DFT in VASP 6.6.1 (a patched build, r10), at 0 K and without spin, in a neutral periodic cell, Sr₄Ti₄O₁₂. It has a cutoff of 600 eV, mostly the GW potentials, a correction for Pulay stress, and 16 k-points, moved a quarter of a step off Γ. The learned potential PET-MAD searched for distortions from 33 shaken starts, and PBEsol relaxed its lowest minimum. Each functional relaxed the atoms and the lattice itself, and went on downhill wherever a vibration at Γ was unstable, alone or with a strain, whose stiffness was taken from the learned potential. So only distortions with this cell's period were tried. PBEsol then relaxed the cell again from the forms into which a field of 1 MV/cm, in any functional, had switched it while storing under a quarter of its work. The forms that the field gave in the LDA were also relaxed in their own functional. None ended in another form of this phase that was clearly lower. The film is a bulk cell with no surfaces, which can stretch and shear out of its plane. Its strain is counted from the stress-free cell's lattice in the same functional, made cubic at its own volume, and is positive in tension. Force constants are by central differences: along all 57 directions in PBEsol, and along the soft and polar ones (12 in r²SCAN+rVV10 and 12 in the LDA) in the others, with PBEsol's between the rest. Optical permittivities and Born charges are by perturbation theory, which VASP doesn't have for meta-GGAs. So each permittivity that is labelled r²SCAN+rVV10 has that functional's structure and forces, but PBEsol's optical part and Born charges on that structure. For fields of 1 MV/cm, the atoms are relaxed at fixed strain under the field's forces on their zero-field Born charges, with the symmetry that the field leaves. Gaps are on a finer mesh through Γ. A hybrid's is for the r²SCAN+rVV10 structure, as PBEsol's gap there plus the hybrid's change from it on a coarse mesh. The dielectric-dependent hybrid is PBE0 with its share of exact exchange set to 1 over PBEsol's mean optical permittivity there.", "definitions": "Permittivities are relative and at fixed strain, for one domain with classical ions at 0 K, and have no part from moving walls, hopping defects or carriers. a, b and c are the conventional axes of the ideal perovskite structure, as this cell deforms them. Where it shears them, values along a, b and c are along the three perpendicular directions that lie nearest to them. A mean is a third of the trace. A numerical range is for every force constant being 0.1 eV/Å² stiffer or softer, and a permittivity is given as over a value where a direction that carries a dipole is too flat to resolve. The permittivity between two fields is the change in electric displacement over the change in field, each applied to the relaxed cell. An axis's soft mode is the lowest transverse vibration that gives at least a tenth of the ions' permittivity along it, or else the one that gives most. Where several give about a tenth, a slight change in the forces can change which that is. Even with no strain, a film's plane can split equal vibrations, and so their share. A negative frequency is an imaginary one. A polar distortion is one that allows a polarisation which the ions on their ideal sites wouldn't, and may be only a dopant's off-centring. Shifts are from the nearest ideal sites, less the anions' mean shift. Their polarisation has no part from the electrons, and includes that of the atoms that move around a dopant or vacancy, which isn't ferroelectricity. Space groups hold within 0.012 Å, and coordinations are Hoppe's effective ones. A cell's framework is the bonds of the cations on Ti's sites, up to 1.3 times each one's mean length. The cell counts as its phase while it keeps most of the ideal framework's bonds, gains few others, and keeps roughly its shape, so it may be tilted, distorted, or rebuilt around a dopant.", "known_errors": ["Against measurements, where the first method is judged by marks that were set beforehand. In these checks alone, a cell with any polar distortion counts as having a 1/ε of 0, since none of the measured crystals is ferroelectric.", "1/ε of titanates and KTaO₃ at room temperature, in r²SCAN+rVV10, PBEsol and the LDA: 5 values are off by a mean 46%, 61% and 32%, or with signs −43%, −61% and −12% (mark 20%). That misses. Scored again afterwards, with each polar cell's own permittivity: 5 values are off by a mean 36%, 42% and 32%, or with signs −33%, −41% and −12%.", "1/ε of rutile, titanates and BaZrO₃ under 50 K, in r²SCAN+rVV10, PBEsol and the LDA: 6 values are off by a mean 32%, 49% and 31%, or with signs −27%, −49% and −2.7% (mark 20%). That misses.", "1/ε between undoped oxides or their axes, in r²SCAN+rVV10, PBEsol and the LDA: 20 changes are off by 23%, 24% and 26% of their mean size (mark 50%); the sign is right in 20, 20 and 20 of 20 (mark 80%). That passes. Scored again afterwards, with each polar cell's own permittivity: 20 changes are off by 24%, 26% and 26% of their mean size; the sign is right in 20, 19 and 20 of 20.", "Whether a crystal, alloy or strained film is ferroelectric when cold, in r²SCAN+rVV10, PBEsol and the LDA: it's right in 17, 15 and 17 of 19 (mark 80%). That passes.", "Anatase's soft mode under strain, with no measurement on strained rutile, in r²SCAN+rVV10, PBEsol and the LDA: 3 changes are off by 113%, 121% and 62% of their mean size (mark 50%); the sign is right in 3, 3 and 3 of 3 (mark 100%). That misses.", "SrTiO₃'s permittivity between ±1 MV/cm at room temperature, from a fit that is probably extrapolated, and which of two directions in rutile a field lowers more, in r²SCAN+rVV10, PBEsol and the LDA: 1 value is off by 39%, 54% and 17%, or with signs 39%, 54% and 17% (mark 30%); the sign is right in 1, 1 and 1 of 1 (mark 100%). That misses.", "Undoped oxides' soft modes at room temperature, in r²SCAN+rVV10, PBEsol and the LDA: 11 values are off by a mean 17%, 27% and 15%, or with signs −14%, −27% and −9% (mark 15%). That misses.", "Lattice constants from rutile to RuO₂, IrO₂ and SnO₂, in r²SCAN+rVV10, PBEsol and the LDA: 6 changes are off by 10%, 17% and 16% of their mean size (mark 20%); the sign is right in 6, 6 and 6 of 6 (mark 100%). That passes.", "Undoped oxides' lattice constants at room temperature, in r²SCAN+rVV10, PBEsol and the LDA: 12 values are off by a mean 0.2%, 0.3% and 1.2%, or with signs −0.2%, −0.3% and −1.2% (mark 0.5%). That passes.", "Undoped oxides' optical permittivity, which for the first method is PBEsol's on its structure, in r²SCAN+rVV10, PBEsol and the LDA: 7 values are off by a mean 15%, 16% and 15%, or with signs 15%, 16% and 15% (mark 10%). That misses.", "Undoped oxides' gaps, mostly optical ones, in HSE06, the dielectric-dependent hybrid, r²SCAN+rVV10, PBEsol and the LDA: 18 values are off by a mean 8%, 6%, 29%, 42% and 40%, or with signs −2.6%, 3.0%, −29%, −42% and −40% (mark 10%); 11 changes are off by 38%, 20%, 38%, 48% and 43% of their mean size (mark 50%); the sign is right in 10, 11, 10, 9 and 10 of 11 (mark 80%). That passes.", "Undoped SrTiO₃ is slightly ferroelectric here in r²SCAN+rVV10 and PBEsol, but not in the LDA, so a change that undoes this can raise its permittivity. The real crystal isn't polar even when cold, because of its ions' quantum motion, which is left out here.", "A ferroelectric cell's permittivity is that of one frozen domain. So a dopant or strain that makes it more polar can lower it here, and yet raise it at room temperature, by bringing the Curie point nearer. No such permittivity has a check against measurements.", "A finer k-mesh moved a soft mode's force constant by up to 0.1 eV/Å² in rutile, anatase and SrTiO₃, which is about 3% of a permittivity of 100, and 30% of one of 1,000. Equivalent axes can differ by as much. Four cases were repeated whole on finer meshes, which moved their gaps by under 1%.", "In the first 63 repeats in Quantum ESPRESSO, with other potentials, PBEsol's 1/ε differed by a median 3%. Soft crystals differed more: KTaO₃'s permittivity was about 330 here and 2,500 there, and BaO's 109 and 75.", "The learned potential slightly favours polar forms. Of the first 135 cells that were searched again from another seed, two ended lower, by 1 and 4 meV per formula unit. "], "doubts": ["Some of these results are doubtful; see the notes after them."], "static_permittivity_normal_to_the_film": {"r²SCAN+rVV10": 62.6, "PBEsol": 60.0, "LDA": 98.9}, "static_permittivity_along_a_b_c": {"r²SCAN+rVV10": [58.5, 105, 105], "PBEsol": [57.2, 99.8, 99.8], "LDA": [94.4, 196, 196]}, "mean_static_permittivity": {"r²SCAN+rVV10": 89.8, "PBEsol": 85.6, "LDA": 162}, "principal_static_permittivities": {"r²SCAN+rVV10": [48.6, 64.1, 157], "PBEsol": [50.9, 60.8, 145], "LDA": [77.6, 102, 306]}, "optical_permittivity_along_a_b_c": {"PBEsol on the r²SCAN+rVV10 structure": [5.68, 5.82, 5.82], "PBEsol": [5.63, 5.77, 5.77], "LDA": [5.91, 6.06, 6.06]}, "normal to the film": {"static_permittivity's_numerical_range": {"r²SCAN+rVV10": [60.9, 64.9], "PBEsol": [58.4, 61.9], "LDA": [93.3, 111]}, "permittivity_between_fields_of_±1_MV_per_cm": {"r²SCAN+rVV10": 64.9, "PBEsol": 61.6, "LDA": 178}, "polarisation_gained_in_each_field_uC_per_cm2": {"r²SCAN+rVV10": [5.47, 5.84], "PBEsol": [5.14, 5.58], "LDA": [9.81, 21.57]}, "energy_stored_in_each_field_J_per_cm3": {"r²SCAN+rVV10": [2.73, 3.0], "PBEsol": [2.58, 2.86], "LDA": [5.24, 3.79]}}, "soft_mode_along_a_b_c_per_cm": {"r²SCAN+rVV10": [49, 57, 57], "PBEsol": [47, 54, 54], "LDA": [53, 51, 51]}, "its_share_of_the_ions'_permittivity": {"r²SCAN+rVV10": [0.12, 0.27, 0.27], "PBEsol": [0.12, 0.31, 0.31], "LDA": [0.29, 0.48, 0.48]}, "the_cell's_lowest_and_highest_optical_vibration_per_cm": {"PBEsol": [47, 790]}, "gap_eV": {"r²SCAN+rVV10": 2.58, "PBEsol": 2.25, "LDA": 2.1, "HSE06": 3.69, "dielectric-dependent hybrid": 3.74}, "dielectric-dependent_hybrid's_share_of_exact_exchange": 0.173, "space_group": {"r²SCAN+rVV10": "Cc, with a polar distortion", "PBEsol": "Cc, with a polar distortion", "LDA": "Cc, with a polar distortion"}, "a_b_c_A": {"r²SCAN+rVV10": [3.957, 3.96, 3.96], "PBEsol": [3.95, 3.955, 3.955], "LDA": [3.909, 3.909, 3.91]}, "angles_deg": {"r²SCAN+rVV10": [91.6, 91.6, 91.6], "PBEsol": [91.6, 91.7, 91.7], "LDA": [91.8, 91.8, 91.8]}, "volume_per_formula_unit_A3": {"r²SCAN+rVV10": 61.98, "PBEsol": 61.71, "LDA": 59.67}, "mean_polar_shift_of_Ti_along_a_b_c_A": {"r²SCAN+rVV10": [-0.117, 0.092, 0.092], "PBEsol": [-0.124, 0.097, 0.099], "LDA": [-0.094, 0.068, 0.073]}, "polarisation_of_the_ions'_shifts_by_formal_charges_uC_per_cm2": {"r²SCAN+rVV10": 25.6, "PBEsol": 28.2, "LDA": 20.5}, "mean_angle_at_the_anions_that_join_octahedra_deg": {"r²SCAN+rVV10": 170.5, "PBEsol": 168.8, "LDA": 169.6}, "as_a_film": {"normal_along_a_b_c": [0.58, 0.58, 0.58], "mean_stress_in_the_plane_GPa": {"r²SCAN+rVV10": 8.9, "PBEsol": 8.3, "LDA": 9.5}, "energy_over_the_stress-free_cell_meV_per_formula_unit": {"r²SCAN+rVV10": 105.4, "PBEsol": 97.3, "LDA": 106.4}}, "what_explains_them_in_r²SCAN+rVV10": {"by_element": {"Sr": {"mean_bond_A": 2.77, "shortest_bond_A": 2.638, "coordination": 11.3, "largest_shift_A": 0.15, "mean_PBEsol_born_charge_along_a_b_c_e": [2.56, 2.56, 2.56]}, "Ti": {"mean_bond_A": 1.95, "shortest_bond_A": 1.865, "coordination": 5.4, "largest_shift_A": 0.17, "mean_PBEsol_born_charge_along_a_b_c_e": [6.25, 6.43, 6.43]}, "O": {"largest_shift_A": 0.14, "mean_PBEsol_born_charge_along_a_b_c_e": [-2.93, -2.99, -2.99]}}, "framework's_bonds": {"ideal": 24, "lost": 0, "new": 0}, "valence_edge": {"over_the_mean_potential_at_the_oxygen_cores_eV": 122.19, "elements'_shares": {"O": 0.98}}, "conduction_edge": {"over_the_mean_potential_at_the_oxygen_cores_eV": 124.77, "elements'_shares": {"Ti": 0.88, "O": 0.09}}}, "changes": {"from": "perovskite SrTiO₃, as a (111) film at 0% biaxial strain", "1000 over the static permittivity normal to the film": {"r²SCAN+rVV10": 13.0, "PBEsol": 10.5, "LDA": 8.6, "methods_agree_on_the_sign": "yes"}, "1000 over the mean static permittivity": {"r²SCAN+rVV10": 9.6, "PBEsol": 8.4, "LDA": 5.1, "methods_agree_on_the_sign": "yes", "note": "In r²SCAN+rVV10 this change is only an estimate, since a direction in the cell that it's compared with is too flat to resolve. With a force constant of 0.02 eV/Å² there, 1000 over that cell's permittivity is 1.5, but it could be from 0 to 2.5."}, "the permittivity between fields of ±1 MV/cm normal to the film": {"r²SCAN+rVV10": -237.1, "PBEsol": -278.4, "LDA": -84.0, "methods_agree_on_the_sign": "yes"}, "the gap, in eV": {"r²SCAN+rVV10": 0.19, "PBEsol": 0.14, "LDA": 0.13, "HSE06": 0.18, "dielectric-dependent hybrid": 0.31, "methods_agree_on_the_sign": "yes"}}, "wholly_in_r²SCAN+rVV10": {"method": "The same structure and force constants, with r²SCAN+rVV10's own optical permittivity and Born charges, from finite fields on a k-mesh of their own. In tests in PBEsol, such meshes made the optical permittivity 2 to 3% too low.", "static_permittivity_along_a_b_c": [57.2, 101, 101], "optical_permittivity_along_a_b_c": [5.12, 5.19, 5.19]}, "r²SCAN+rVV10_structure": {"cell_A": [[3.898, 3.904, -0.11], [4.014, -4.014, 0.0], [0.116, 0.11, -7.919]], "fractional_positions": {"Sr": "0.9985 0.9871 0.4955; 0.9973 0.9882 0.9943; 0.4973 0.4882 0.4943; 0.4985 0.4871 0.9955", "Ti": "0.9990 0.4830 0.7432; 0.9978 0.4842 0.2420; 0.4978 0.9842 0.7420; 0.4990 0.9830 0.2432", "O": "0.9929 0.4930 0.5051; 0.0110 0.5239 0.0049; 0.2625 0.2723 0.7565; 0.5110 0.0239 0.5049; 0.2380 0.2481 0.2501; 0.4929 0.9930 0.0051; 0.2390 0.7726 0.7417; 0.2641 0.7475 0.2668; 0.7641 0.2475 0.7668; 0.7380 0.7481 0.7501; 0.7390 0.2726 0.2417; 0.7625 0.7723 0.2565"}}, "notes_on_the_results": {"doubts": ["In the LDA a field of 1 MV/cm seems to switch the cell to another polarisation or form, so the permittivity between the fields includes that jump, and may not be reversible.", "In r²SCAN+rVV10, PBEsol and the LDA the cell is polar, so its permittivity may be a frozen ferroelectric's, and far from that at room temperature."]}, "run_times": ["a search with the learned potential PET-MAD, 2 runs (20 atoms): 116 to 157 s each on 16 vCPUs (AMD EPYC).", "PBEsol relaxation in VASP, 5 runs (20 atoms): 125 to 636 s each on 16 vCPUs (AMD EPYC).", "PBEsol forces on displaced atoms in VASP, 6 runs (20 atoms): 606 to 1,289 s each on 16 vCPUs (AMD EPYC, Intel Xeon).", "r²SCAN+rVV10 relaxation in VASP, 3 runs (20 atoms): 293 to 1,237 s each on 16 vCPUs (AMD EPYC).", "PBEsol permittivity and Born charges by perturbation theory in VASP, 3 runs (20 atoms): 809 to 1,382 s each on 16 vCPUs (AMD EPYC).", "r²SCAN+rVV10 forces on displaced atoms in VASP, 7 runs (20 atoms): 498 to 840 s each on 16 vCPUs (AMD EPYC, Intel Xeon).", "r²SCAN+rVV10 relaxation under constant forces in VASP, 2 runs (20 atoms): 762 to 918 s each on 16 vCPUs (AMD EPYC, Intel Xeon).", "PBEsol relaxation under constant forces in VASP, 2 runs (20 atoms): 215 to 372 s each on 16 vCPUs (AMD EPYC, Intel Xeon).", "LDA relaxation in VASP, 3 runs (20 atoms): 341 to 856 s each on 16 vCPUs (AMD EPYC).", "LDA forces on displaced atoms in VASP, 3 runs (20 atoms): 135 to 704 s each on 16 vCPUs (AMD EPYC, Intel Xeon).", "LDA permittivity and Born charges by perturbation theory in VASP (20 atoms): 548 s on 16 vCPUs (AMD EPYC).", "LDA relaxation under constant forces in VASP, 2 runs (20 atoms): 368 to 541 s each on 16 vCPUs (AMD EPYC).", "r²SCAN+rVV10 levels on a fine mesh in VASP (20 atoms): 292 s on 16 vCPUs (Intel Xeon).", "PBEsol levels on a fine mesh in VASP, 3 runs (20 atoms): 176 to 203 s each on 16 vCPUs (AMD EPYC).", "LDA levels on a fine mesh in VASP (20 atoms): 257 s on 16 vCPUs (AMD EPYC).", "HSE06 single point in VASP, 2 runs (20 atoms): 371 to 471 s each on 32 vCPUs (AMD EPYC, Intel Xeon).", "dielectric-dependent hybrid single point in VASP (20 atoms): 380 s on 32 vCPUs (Intel Xeon).", "r²SCAN+rVV10 permittivity and Born charges in finite fields in VASP (20 atoms): 1,629 s on 32 vCPUs (AMD EPYC)."]}